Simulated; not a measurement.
{"formula": "RbNa(BF4)2", "space_group": "R-3m", "property": "Bader charges", "method": {"name": "r²SCAN, with Bader's analysis of the density", "program": "our DFT code", "known_error": "In our tests on over 100 crystals, our DFT code's and VASP's mean charges of an element differed by 0.01 e in the median, and by about 0.3 e at most, in perchlorates, where our DFT code's match a calculation with all the electrons."}, "notes": ["A Bader charge is not an oxidation state: in a salt it's usually smaller, and in an alloy it also counts how the atoms share the space.", "Our own script averages the atoms' charges, and gives any maximum of the density on a bond between two like atoms of a non-metal or metalloid to those atoms.", "The remaining notes are on the crystal's structure and ground state.", "The gap of a halide in r²SCAN is typically 25 to 35% too narrow, by our tests."], "values": {"mean_charges_e": {"Rb": 0.94, "Na": 0.93, "B": 2.52, "F": -0.86}, "mean_basin_volumes_Å3": {"Rb": 24.6, "Na": 8.6, "B": 1.0, "F": 14.7}}, "structure": {"cell": {"a": 5.295, "c": 18.954}, "sites": [["Rb", "3a", 0, 0, 0], ["Na", "3b", 0, 0, 0.5], ["B", "6c", 0, 0, 0.2272], ["F", "6c", 0, 0, 0.1537], ["F", "18h", 0.1443, 0.8557, 0.2521]], "relaxed_in": "r²SCAN", "starting_structure": "a calculated one, made by putting other elements into a structure from the Materials Project or the Crystallography Open Database and relaxing it with the learned potential PET-OMat"}, "ground_state": {"method": "r²SCAN", "program": "our DFT code", "energy_above_hull_meV_per_atom": 0, "magnetic_order": "none"}, "run_times": {"this_property": ["Our DFT code, r²SCAN single point with Bader charges (12 atoms, 245 k-points): 23 s on 4 vCPUs (Intel Xeon)."]}}